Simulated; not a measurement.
{"material": "amorphous Hf₅₇Al₄₃ oxynitride with 21% N", "nominal_atomic_percent": {"Al": 16.44, "Hf": 21.79, "N": 12.97, "O": 48.79}, "how_its_cells_were_made": "The learned potential PET-MAD-S 1.6 cooled 6 melts of about 102 atoms (starting temperature 4000 to 4500 K) at 88 to 98 K/ps, with its pressure corrected to DFT's, to 45% of their starting temperature, and then to 300 K in a few ps. VASP, in r²SCAN+rVV10 without spin, then relaxed each glass's atoms and volume at 0 K. Springs kept the hot anions from pairing. So fast a quench leaves more disorder than a real glass has, and the composition may really crystallise or unmix.", "cells": 6, "density": {"method": "The volume that VASP's r²SCAN+rVV10 gave after the learned potential's quench.", "known_error": "It was 4% from the measured density (root mean square) in 45 oxide glasses and dense films.", "g_per_cm3": 7.44}, "thermal_conductivity": {"method": "Calculated by the harmonic theory of Allen and Feldman, in r²SCAN+rVV10 without spin, by our plane-wave PAW DFT code. That relaxed each cell's atoms again at its volume, to 0.003 eV/Å, and found its force constants by perturbation theory, at 500 eV and Γ. They were interpolated to 4×4×4 wavevectors, with the long-ranged forces of the Born charges. A mode's diffusivity sums its couplings to the others by the heat flux, and we gave that sum's delta function a Gaussian's standard deviation of 1.3 meV, which is four spacings of the lower half of the modes. The modes have Bose–Einstein statistics, and the structure is frozen at every temperature. Anharmonicity, the long free paths of sound waves, any electrons' heat and a film's interfaces are left out.", "known_error": "It usually reads low, and it failed its check on films. For about 55 bulk oxide glasses at room temperature, it gave a median 0.8 of the measured value, and 0.65 to 1.1 for eight in ten. About a quarter of those were measured as diffusivities, which we multiplied by our own heat capacities. For 19 oxide and nitride films the median was 0.8 too, but that range was 0.5 to 1.6, and it predicted the changes between one laboratory's films no better than assuming none. In–Zn and In–Ga–Zn oxides read 0.45 to 0.75, and no oxide of Hf or Zr could be checked. Other temperatures are nearly unchecked, and the cold values can be much lower still, as Si₃N₄'s was at 100 K.", "numerical_tests": "In tests on three to fourteen oxide cells each, other k-points, a higher cutoff or HSE06 moved the value at 300 K by under 2%. Twice the atoms moved Al₂O₃'s by 2%, and SiO₂'s by −1 ± 8%. VASP's force constants, with our own sum, agreed within 3% in two cells.", "at_300_k_w_per_m_k": 0.83, "its_standard_error_over_the_cells": 0.02, "by_cell_at_300_k_w_per_m_k": {"1": 0.924, "2": 0.797, "3": 0.819, "4": 0.829, "5": 0.797, "6": 0.814}, "thermal_diffusivity_at_300_k_mm2_per_s": 0.333, "by_temperature_w_per_m_k": {"100 K": 0.364, "150 K": 0.525, "200 K": 0.656, "250 K": 0.756, "300 K": 0.83, "400 K": 0.927, "500 K": 0.982, "600 K": 1.02}}, "minimum_thermal_conductivity": {"method": "Cahill and Pohl's formula, for comparison, with the speeds of sound from Voigt's averages of VASP's r²SCAN+rVV10 elastic constants. For those a learned potential proposed how the ions follow a strain.", "known_error": "For about 75 oxides and nitrides, the value at 300 K was a median 1.0 times the measured one, and 0.7 to 1.6 for eight in ten. Such cells' Young's moduli average about a fifth under the measured ones, so the speeds are probably a tenth low.", "longitudinal_and_transverse_speeds_km_per_s": [5.47, 2.9], "at_300_k_w_per_m_k": 1.1, "at_high_temperature_w_per_m_k": 1.2}, "thermodynamics": {"method": "Our harmonic sums over the same r²SCAN+rVV10 modes of our DFT code, at constant volume.", "known_error": "They weren't checked against measurements. They leave out anharmonicity, expansion, the glass transition and the configurational entropy.", "heat_capacity_j_per_g_k": {"100 K": 0.127, "150 K": 0.196, "200 K": 0.254, "250 K": 0.3, "300 K": 0.335, "400 K": 0.382, "500 K": 0.409, "600 K": 0.426}, "vibrational_entropy_at_300_k_j_per_k_and_mole_of_atoms": 17.6, "zero_point_energy_mev_per_atom": 76.9}, "vibrations": {"method": "Our sums over the same harmonic r²SCAN+rVV10 modes and Allen–Feldman diffusivities of our DFT code, with the cells pooled. A participation ratio is 1 where all atoms share a mode's energy equally.", "known_error": "They weren't checked against measurements. In four cells of various glasses, VASP's wavenumbers agreed within about 5 cm⁻¹ (root mean square). So small a cell describes the lowest band poorly, and overstates a localised mode's participation ratio.", "columns": ["per cent of the modes", "their mean diffusivity in mm²/s", "per cent of the conductivity at 300 K", "their mean participation ratio at Γ", "per cent of the infrared intensity at Γ, by the Born charges of every cell"], "by_wavenumber_per_cm": {"0 to 100": [7.8, 0.546, 17.9, 0.18, 0.8], "100 to 200": [15.9, 0.337, 21.7, 0.25, 3.9], "200 to 300": [13.6, 0.299, 15.2, 0.37, 12.6], "300 to 400": [13.4, 0.321, 14.5, 0.37, 15.3], "400 to 500": [13.3, 0.32, 12.4, 0.35, 19.7], "500 to 600": [11.9, 0.284, 8.3, 0.32, 18.9], "600 to 700": [9.2, 0.278, 5.1, 0.28, 13.9], "700 to 800": [8.2, 0.26, 3.4, 0.23, 8.5], "800 to 900": [5.5, 0.198, 1.4, 0.15, 4.7], "900 to 1000": [1.0, 0.063, 0.1, 0.05, 1.2], "1000 to 1100": [0.2, 0.033, 0.0, 0.02, 0.4]}}, "dielectric_response": {"method": "Perturbation theory in r²SCAN+rVV10 by our DFT code, on a shifted 2×2×2 mesh, with the ions' part from the harmonic modes at Γ. One soft mode can dominate that part in a cell, so these are medians over every cell.", "known_error": "These weren't themselves checked against measurements. In 356 oxide cells both constants were a median 2% above those of a method in VASP, whose static constant erred by about 25% against measured oxides. That one was 1.6 to 1.8 times too high for five of nine films with much La or Zr, and only 0.4 to 0.6 of the four highest measured constants, those of Nb₂O₅, SrTa₂O₆, LaLuO₃ and a bismuth borate.", "electronic_dielectric_constant": 4.29, "static_dielectric_constant": 17.7, "mean_born_charges_e": {"Al": 2.92, "Hf": 4.73, "N": -2.85, "O": -2.35}}, "run_times": ["r²SCAN+rVV10 relaxation, perturbation theory with a field and Allen–Feldman sums in our DFT code, 6 runs (102 atoms): 601 to 780 s each on 16 vCPUs (AMD EPYC)."]}